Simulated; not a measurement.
{"formula": "Na2Se", "space_group": "Fm-3m", "property": "point defect", "of": {"defect": "interstitial Na"}, "method": {"name": "r²SCAN+rVV10 supercell at one k-point, searched from several starting structures in PBEsol, corrected for its size, and set against HSE06's band edges", "program": "VASP 6.6.1, with our DFT code for the band edges and the permittivity, and pydefect 0.10.1 for the correction"}, "notes": ["Charges from +1 to −1 were calculated, in a supercell of 48 atoms whose images lie 11.7 Å apart. There, at one mean-value k-point, away from Γ, VASP relaxed four defect structures with PBEsol, and then, with r²SCAN+rVV10, the best at each charge that the defect held. A relaxation stops, often at its first step in the second functional, once it is predicted to gain under 4 meV more in the first or 8 meV in the second, and that gain is counted. One that runs out of steps may have up to 50 meV left. The size correction (after Kumagai and Oba) uses a static permittivity of 6.3.", "The remaining notes are on the crystal's structure and ground state.", "The gap in r²SCAN+rVV10 is typically 20 to 30% too narrow, by our tests."], "caution": "Some of these results are doubtful; see the notes after them.", "values": {"host_band_gap_eV": 3.04, "stable_charges": [1, 0], "transition_levels": [{"charges": "+1/0", "above_valence_band_eV": 2.96, "below_conduction_band_eV": 0.09, "kind": "shallow donor"}], "formation_energy_with_fermi_level_at_valence_band_top_eV": {"+1": -2.22, "0": 0.73}, "formation_energy_with_fermi_level_in_mid_gap_eV": -0.7, "growth_for_these_energies": {"favours_the_defect": "most", "chemical_potentials_from_elements_at_0_K_eV": {"Na": 0.0}, "in_equilibrium_with": ["elemental Na"]}, "opposite_growth": {"chemical_potentials_from_elements_at_0_K_eV": {"Na": -1.78}, "in_equilibrium_with": ["solid Na₂Se₂ from the Materials Project"], "adds_to_formation_energy_eV": 1.78}}, "structure": {"cell": {"a": 6.751}, "sites": [["Na", "8c", 0.25, 0.25, 0.25], ["Se", "4a", 0, 0, 0]], "relaxed_in": "r²SCAN+rVV10", "starting_structure": "a measured one from the Crystallography Open Database"}, "ground_state": {"method": "r²SCAN+rVV10", "program": "our DFT code", "energy_above_hull_meV_per_atom": 0, "magnetic_order": "none"}, "notes_on_the_results": {"notes": ["Aligned by the mean electrostatic potential, HSE06's valence-band top lies 0.33 eV below r²SCAN+rVV10's, and its conduction-band bottom 0.06 eV above r²SCAN+rVV10's, whose gap is 2.65 eV with the supercell's settings. Unless it is said below, a deep level stays put while those edges move, so its depth changes by that edge's shift.", "The level (+1/0) is shallow: no deeper state of its electron was found by a search that began in PBEsol, and a hydrogen-like model with a calculated band mass of 0.26 free-electron masses binds it by roughly 0.089 eV.", "At a charge of +1, it has 8 Na at 3.07 Å and 6 Se at 3.25 Å.", "With the Fermi level less than 2.22 eV above the valence-band top its energy is below zero, so it would form until it had pushed the Fermi level back.", "Only the nearest neighbours are listed, so longer bonds may be left out. HSE06 often makes so wide a gap too narrow, by a few tenths of an eV or, in the widest, by over 2 eV, so levels may lie further from one edge or both than is given, and one just inside the true gap may be missed. The edges' error also passes into the formation energies of charged states, and of those with a shallow or localised carrier.", "The remaining notes are on the crystal's structure and ground state.", "Learned potentials relaxed some other structures of this formula and put them higher, and DFT didn't calculate them, so one may still be lower."], "on_the_method": {"known_error": "This sort of defect wasn't checked systematically, but donors' levels deeper than 0.1 eV were 0.4 eV from measured ones on average, and anion vacancies' 0.6 eV; formation energies were 0.5 eV off for Schottky and Frenkel pairs, nearly all in halides, and a like calculation of neutral oxygen vacancies was 0.8 eV off."}}, "run_times": {"this_property": ["Our DFT code, r²SCAN single point, 2 runs (3 atoms): 4 s (5×5×5 k-mesh) and 5 s (8×8×8 k-mesh) on 4 vCPUs (AMD EPYC).", "Our DFT code, r²SCAN single point with band energies, 2 runs (3 atoms, 5×5×5 k-mesh): 5 s (bands at 9 k-points) and 6 s (bands at 47 k-points) on 4 vCPUs (AMD EPYC).", "Our DFT code, HSE06 single point with band energies (3 atoms, 5×5×5 k-mesh, bands at 1 k-point): 8 s on 16 vCPUs (AMD EPYC).", "Our DFT code, r²SCAN single point with band energies (3 atoms, 6×6×6 k-mesh, bands at 4 k-points): 6 s on 4 vCPUs (AMD EPYC).", "Our DFT code, r²SCAN DFPT Γ-point phonons, permittivity and Born charges with their ground state (3 atoms, 6×6×6 k-mesh, further k-points of its own for the field's response): 21 s on 4 vCPUs (AMD EPYC).", "pydefect, finite-size charge corrections, 4 runs: 2 s each on 4 vCPUs (AMD EPYC), summing to 8 s.", "Its runs, timed or not, include those on the perfect crystal, and any on an element, but not those behind its hull of competing phases."]}}